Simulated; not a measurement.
{"formula": "MnRh4Al3", "space_group": "Pmmm", "property": "electric field gradients and quadrupole couplings", "method": {"name": "r²SCAN", "program": "dft", "known_error": "In our tests on 74 crystals, none a known magnet or with a U, 83 quadrupole couplings lay typically 10% from the measured ones, but small ones can be far off, and in four salts with nearly degenerate d orbitals Fe's Mössbauer splittings were mostly 1.6 to 3 times too large."}, "notes": ["The gradients are for atoms at rest. Vzz is the tensor's principal value of largest size. A coupling is the size of eQVzz/h, for the isotope's tabulated quadrupole moment Q (Stone, IAEA, INDC(NDS)-0833, 2021). A site's number counts its element's sites in the structure's order.", "The gradients are those of the magnetic state, whose order, uneven filling of the orbitals or slight distortion can give a site a gradient or an asymmetry that the structure's symmetry forbids. Where it makes a site's atoms differ, the largest is given. An NQR line leaves out the hyperfine field of that order, which would split it.", "The remaining notes are on the crystal's structure and ground state.", "r²SCAN can give a metal moments that are too large, or that the real one lacks, and can choose the wrong order."], "caution": "Some of these results are doubtful; see the notes after them.", "structure": {"cell": {"a": 2.996, "b": 4.233, "c": 8.457}, "sites": [["Mn", "1a", 0, 0, 0], ["Rh", "1f", 0.5, 0.5, 0], ["Rh", "1h", 0.5, 0.5, 0.5], ["Rh", "2s", 0.5, 0, 0.257], ["Al", "1c", 0, 0, 0.5], ["Al", "2r", 0, 0.5, 0.2473]], "relaxed_in": "r²SCAN", "starting_structure": "a calculated one from the Alexandria database"}, "values": {"sites": {"Mn": {"Vzz_1e21_V_per_m2": 0.81, "asymmetry": 0.82, "isotope": "55Mn", "quadrupole_coupling_size_MHz": 6.46, "highest_NQR_line_MHz": 1.76}, "Rh1": {"Vzz_1e21_V_per_m2": -2.68, "asymmetry": 0.89}, "Rh2": {"Vzz_1e21_V_per_m2": 2.59, "asymmetry": 0.12}, "Rh3": {"Vzz_1e21_V_per_m2": 0.7, "asymmetry": 0.49}, "Al1": {"Vzz_1e21_V_per_m2": 0.52, "asymmetry": 0.81, "Vzz_axis": "along b", "isotope": "27Al", "quadrupole_coupling_size_MHz": 1.85, "highest_NQR_line_MHz": 0.505}, "Al2": {"Vzz_1e21_V_per_m2": 0.29, "asymmetry": 0.04, "Vzz_axis": "along a", "isotope": "27Al", "quadrupole_coupling_size_MHz": 1.03, "highest_NQR_line_MHz": 0.308}}}, "ground_state": {"method": "r²SCAN", "program": "dft", "energy_above_hull_meV_per_atom": 9, "magnetic_order": "ferromagnetic"}, "notes_on_the_results": {"notes": ["By Löwdin's projections, Al1's p orbital along the axis of Vzz holds 0.72 electrons, and the two across it 0.74 each on average; Al2's p orbital along the axis of Vzz holds 0.71 electrons, and the two across it 0.77 each on average. These counts move charge from anions to cations, so they compare only between sites with like neighbours, and to about 0.03 electron. In our tests an imbalance of under 0.2 electron followed the gradient poorly.", "At Mn, Rh1, Rh2 and Rh3, a coarser mesh of k-points may change the gradient by up to a quarter, or by 0.04 × 10²¹ V/m² where it is small.", "Where the asymmetry is near 1, Vzz's sign and axis say little.", "The remaining notes are on the crystal's structure and ground state.", "The crystal lies 9 meV per atom above another structure of this formula, one built by analogy with a form of LiRh₄Al₃, in space group I4/mmm.", "A non-collinear magnetic order, of which none was calculated, is likely to be lower."]}, "run_times": {"this_property": ["r²SCAN single point with electric field gradients, 2 runs (8 atoms, spin-polarised): 36 s (1,728 k-points) and 66 s (3,528 k-points) on 16 vCPUs (AMD EPYC).", "r²SCAN single point (8 atoms, 960 k-points, spin-polarised): 31 s on 16 vCPUs (AMD EPYC).", "Together these used 35 vCPU-minutes."]}}